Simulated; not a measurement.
{"formula": "AgPt2Se4", "space_group": "Fd-3m", "property": "Bader charges", "method": {"name": "r²SCAN, with Bader's analysis of the density", "program": "our DFT code", "known_error": "In our tests on over 100 crystals, our DFT code's and VASP's mean charges of an element differed by 0.01 e in the median, and by about 0.3 e at most, in perchlorates, where our DFT code's match a calculation with all the electrons."}, "notes": ["A Bader charge is not an oxidation state: in a salt it's usually smaller, and in an alloy it also counts how the atoms share the space.", "Our own script averages the atoms' charges, and gives any maximum of the density on a bond between two like atoms of a non-metal or metalloid to those atoms.", "Electrons between the atoms, as in an electride, count as an atom's unless the density has a maximum there.", "The values leave out spin–orbit coupling."], "values": {"mean_charges_e": {"Ag": 0.29, "Pt": 0.17, "Se": -0.16}, "mean_basin_volumes_Å3": {"Ag": 24.3, "Pt": 18.5, "Se": 23.7}}, "structure": {"origin_choice": 2, "cell": {"a": 10.771}, "sites": [["Ag", "8a", 0.125, 0.125, 0.125], ["Pt", "16d", 0.5, 0.5, 0.5], ["Se", "32e", 0.2651, 0.2651, 0.2651]], "relaxed_in": "r²SCAN", "starting_structure": "a calculated one from the Alexandria database"}, "ground_state": {"method": "r²SCAN", "program": "our DFT code", "energy_above_hull_meV_per_atom": 61, "magnetic_order": "none"}, "run_times": {"this_property": ["Our DFT code, r²SCAN single point with Bader charges (14 atoms, 7×7×7 k-mesh): 33 s on 4 vCPUs (Intel Xeon)."]}}